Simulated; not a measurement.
{"formula": "RbSb(PO4)2", "space_group": "P-3", "property": "refractive index and optical absorption", "method": {"name": "r²SCAN by independent particles, moved to HSE06's gap, without excitons, local fields, phonons or spin–orbit coupling", "program": "dft", "known_error": "In our tests on 54 crystals with direct gaps over 1.2 eV, it missed the refractive index measured below the gap by 3% on average, while Abbe numbers were about a quarter too high, and absorption near the edge was often only half the measured."}, "notes": ["If p, d or f levels of Sb form a band edge, spin–orbit coupling mixes them, which can brighten a weak or forbidden transition, though not one that parity forbids, and can shrink the spread between polarisations.", "Coordinates of k are in the reciprocal axes of the conventional cell.", "The remaining notes are on the crystal's structure and ground state.", "The gap in r²SCAN is typically 20 to 30% too narrow, by our tests."], "values": {"refractive_index_at_long_wavelengths": 1.61, "electronic_permittivity": 2.6, "refractive_index_at_589_nm": 1.63, "refractive_index_at_589_nm_by_polarisation": {"across c": 1.61, "along c": 1.66}, "birefringence_at_long_wavelengths": 0.048, "birefringence_at_589_nm": 0.054, "abbe_number": 55, "onset_of_direct_absorption_at_1_per_μm_eV": 5.58, "onset_above_band_gap_eV": 0.34, "onset_of_direct_absorption_at_10_per_μm_eV": 5.92, "direct_absorption_at_589_nm_per_μm": 0, "efficiency_of_an_ideal_solar_cell_0.5_μm_thick_by_direct_absorption_percent": 0.0}, "structure": {"cell": {"a": 4.818, "c": 8.828}, "sites": [["Rb", "1a", 0, 0, 0], ["Sb", "1b", 0, 0, 0.5], ["P", "2d", "1/3", "2/3", 0.3016], ["O", "2d", "1/3", "2/3", 0.1343], ["O", "6g", 0.0515, 0.3494, 0.3675]], "relaxed_in": "r²SCAN", "starting_structure": "a calculated one, made by putting other elements into a structure from the Materials Project or the Crystallography Open Database and relaxing it with the learned potential PET-OMat"}, "ground_state": {"method": "r²SCAN", "program": "dft", "energy_above_hull_meV_per_atom": 0, "magnetic_order": "none"}, "notes_on_the_results": {"notes": ["Every transition is moved up by 1.15 eV, which makes the least direct gap 5.39 eV, as in HSE06. The band gap in HSE06 is 5.24 eV, and without phonons nothing is absorbed between the two.", "The transition across r²SCAN's least direct gap, at a point near k = (0, 0, 0.27), is weak: its Kane energy 2|p|²/m is 0.04 eV, as a mean over polarisations (0.06 across c and 0.00 along c). That is summed over the 2 transitions within about 0.03 eV of the lowest. The first transition at that point whose mean Kane energy is 1 eV or more lies 1.58 eV higher.", "Some polarisation reaches 1 per μm at 5.51 eV, and at 5.70 eV all of them do, a spread of 0.19 eV. By axis, it is first reached at 5.70 eV across c and 5.51 eV along c.", "Up to 12 eV, the mean ε₂, smoothed by 0.1 eV, has peaks of 2.1 at 6.1 eV, 1.6 at 7.1 eV, 1.3 at 7.8 eV and 1.9 at 10.2 eV.", "The onsets share the error of HSE06's gap. In our tests on crystals other than halides to which it gave 4 to 6 eV, HSE06 missed 14 measured band gaps by 0.4 eV on average, nearly always too narrow, and 28 edges of absorption by as much, either way."]}, "run_times": {"this_property": ["HSE06 single point with band energies (12 atoms, 36 k-points, bands at 3 k-points): 10 s on 16 vCPUs (AMD EPYC).", "r²SCAN single point with independent-particle optics (12 atoms, 150 k-points, 75-point k-mesh for the optics, 79 bands, k·p interpolation between the k-points): 32 s on 4 vCPUs (Intel Xeon).", "r²SCAN single point with independent-particle optics (12 atoms, 150 k-points, 1 k-point for the optics, 22 empty bands): 23 s on 4 vCPUs (Intel Xeon).", "Together these used 6.3 vCPU-minutes."]}}